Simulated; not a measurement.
{"formula": "LaFe4Sb12", "space_group": "Im-3", "property": "relaxed structure and ground state", "method": {"name": "PBE0", "program": "dft", "in_general": "The crystal is relaxed with density functional theory in a plane-wave PAW code, using PBE0, a hybrid functional with a quarter of exact exchange, with spin. DFT starts from a learned potential's guess (PET-MAD or PET-OMat) where that lies near the starting structure, and from the starting structure too where the guess goes far. A few collinear magnetic orders are tried wherever a moment survives, and the relaxation keeps the starting symmetry unless such an order lowers it. All this is at 0 K, for perfectly ordered crystals, without zero-point energy, spin–orbit coupling, a Hubbard U or long-range dispersion forces. Here r²SCAN relaxes each crystal first and searches its magnetic orders. PBE0 then relaxes it again on a coarser k-mesh, and its energy is corrected to the usual mesh by the change that r²SCAN shows between the two. In HSE06, where we tested it, that leaves an error of about 2 meV per atom in an insulator, and up to 20 in a metal. Where both functionals give a crystal no moments and a gap of over 0.15 eV, and r²SCAN shows that the coarser mesh displaces its structure, that is corrected in the same way.", "caveats": ["In a magnetic alloy or element, PBE0 has several states of the d orbitals, and one of lower symmetry may lie below this one. In our tests in HSE06 one did in four of eight such metals, by 0.04 to 0.21 eV per atom. Opposed spins can themselves lower the symmetry and reach such a state, so the difference between the two orders may be off by as much."]}, "notes": ["In a magnetic alloy or element, PBE0 has several states of the d orbitals, and one of lower symmetry may lie below this one. In our tests in HSE06 one did in four of eight such metals, by 0.04 to 0.21 eV per atom. Opposed spins can themselves lower the symmetry and reach such a state, so the difference between the two orders may be off by as much.", "PBE0 began from r²SCAN's result, and ran on a coarser k-mesh. Its energy is corrected to the usual mesh by the change that r²SCAN shows between the two, which in a metal leaves it uncertain by 5 to 20 meV per atom."], "structure": {"cell": {"a": 9.237}, "sites": [["La", "2a", 0, 0, 0], ["Fe", "8c", 0.25, 0.25, 0.25], ["Sb", "24g", 0, 0.1582, 0.3387]], "relaxed_in": "PBE0", "starting_structure": "a calculated one from the Materials Project", "before_relaxation": {"space_group": "Im-3", "cell": {"a": 9.139}, "sites": [["La", "2a", 0, 0, 0], ["Fe", "8c", 0.25, 0.25, 0.25], ["Sb", "24g", 0, 0.1626, 0.3357]]}}, "values": {"volume_Å3_per_atom": 23.18, "density_g_per_cm3": 7.68, "formation_energy_eV_per_atom": -0.089, "band_gap_eV": 0.0, "magnetic_order": "antiferromagnetic", "net_spin_moment_μB_per_formula_unit": 0.0, "largest_atomic_spin_moment_μB": 2.09}, "notes_on_the_results": {"notes": ["Relaxed LaFe₄Sb₁₂: space group Im-3, 17 atoms in the primitive cell, 23.18 Å³ per atom, 7.68 g/cm³", "Neighbours: La has 12 Sb at 3.45 Å [distorted icosahedron]. Fe has 6 Sb at 2.59 Å [octahedron, angles 85 to 95°]. Sb has 2 Fe at 2.59 Å (126° apart), 2 Sb at 2.92 and 2.98 Å and 1 La at 3.45 Å. The shortest La–Fe distance is 4.00 Å.", "Formation energy: −0.089 eV per atom, from double hcp La (space group P6_3/mmc), ferromagnetic bcc Fe (space group Im-3m) and rhombohedral Sb (space group R-3m).", "Magnetism: antiferromagnetic, with no net moment. Spins are opposed in all of the Fe–Fe pairs at 4.62 Å and in none at 6.53 Å. The spins form alternating (111) layers, 2.7 Å apart. The moments within atomic spheres, whose radii are about 0.4 of each atom's shortest bond and so grow with it, are Fe 2.05 and −2.09 μB. r²SCAN searched the magnetic orders from ten collinear starts, and its best with opposed spins was then relaxed in PBE0, as were parallel spins. In PBE0 it lies 88 meV per Fe below them, give or take 85 on these k-meshes. In r²SCAN itself, the best order with opposed spins lies 16.5 meV per Fe below parallel spins.", "r²SCAN had relaxed the crystal to 22.70 Å³ per atom.", "Band gap (PBE0): none, so it is a metal."]}, "run_times": {"this_calculation": ["r²SCAN single point, 8 runs: from 12 s (17 atoms, 5×5×5 k-mesh, light settings) to 39 s (34 atoms, 2×2×2 k-mesh, spin-polarised) on 4 vCPUs (AMD EPYC), summing to 2.6 min.", "r²SCAN single point, 13 runs (spin-polarised): from 9 s (17 atoms, 5×5×5 k-mesh, light settings) to 41 s (34 atoms, 128 k-points) on 16 vCPUs (AMD EPYC), summing to 4.5 min.", "r²SCAN relaxation, 4 runs (spin-polarised): from 12 s (17 atoms, 5×5×5 k-mesh, 4 steps) to 45 s (34 atoms, 54 k-points, 6 steps) on 16 vCPUs (AMD EPYC), summing to 89 s.", "r²SCAN single point (17 atoms, 5×5×5 k-mesh, spin-polarised, light settings): 31 s on 16 vCPUs (AMD EPYC).", "PBE0 single point, 2 runs (34 atoms, 2×2×2 k-mesh, spin-polarised): 9.7 to 36 min each on 32 vCPUs.", "PBE0 single point, 4 runs (17 atoms, 16 k-points, spin-polarised): 2.2 to 19 min each on 16 vCPUs, summing to 29 min.", "PBE0 relaxation (34 atoms, 2×2×2 k-mesh, spin-polarised, 5 steps): 52 min on 32 vCPUs (Intel Xeon).", "PBE0 relaxation (17 atoms, 16 k-points, spin-polarised, 6 steps): 17 min on 16 vCPUs (AMD EPYC).", "Together these used 66 vCPU-hours."]}}